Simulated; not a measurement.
{"formula": "CaY2MoO6", "space_group": "P1", "property": "magnetic ordering temperature, exchange couplings and magnons", "method": {"name": "r²SCAN+U (U = 2.7 eV on Mo) fit to collinear orders' energies, with a classical Monte Carlo", "program": "The DFT code and UppASD 6.0.2", "known_error": "On oxides and fluorides with a U it was mostly too low, and came within a quarter of the measured ordering temperature for 7 of 9 in our first test but only 1 of 11 in a second, where it gave 0.1 to 2 times the measured one, and it was far too high for a ferromagnetic iodide."}, "notes": ["The couplings are from the energies of collinear orders, with the relaxed crystal held. 28 runs were made, in cells of up to 40 atoms. The k-meshes have 16 to 36 points.", "The magnons are from linear spin-wave theory without anisotropy.", "The Curie–Weiss temperature is much rougher than an ordering temperature, and can have the wrong sign where couplings compete.", "A coupling's neighbours are the number of such pairs that an atom of its first site has, on average.", "With the same couplings, quantum spins S would have mean-field and Curie–Weiss temperatures (S + 1)/S times as large as these classical ones.", "With a U the couplings and magnons may still be too strong. Classical spins order too low, which can hide that in the temperature.", "The remaining notes are on the crystal's structure and ground state.", "The gap in r²SCAN+U may be too narrow, but a U on Mo or W can also open a gap in a crystal that is really a metal.", "r²SCAN+U can choose the wrong magnetic order, or give one to a crystal that really has none."], "caution": "Some of these results are doubtful; see the notes after them.", "values": {"neel_temperature_K": 5.0, "mean_field_temperature_K": 6.6, "curie_weiss_temperature_K": -1.7, "model_keeps_the_order": true, "magnon_bandwidth_meV": 2.1, "fastest_magnon_speed_km_per_s": 0.84, "slowest_magnon_speed_km_per_s": 0.39, "mean_spins_with_what_they_induce_μB": {"Mo": 2.0}, "chief_couplings": [{"pair": "Mo–Mo", "distance_Å": 5.64, "neighbours": 2, "spins": "opposed", "J_meV": -0.21}, {"pair": "Mo–Mo", "distance_Å": 5.64, "neighbours": 2, "spins": "parallel", "J_meV": 0.15}, {"pair": "Mo–Mo", "distance_Å": 5.68, "neighbours": 2, "spins": "opposed", "J_meV": 0.07}, {"pair": "Mo–Mo", "distance_Å": 5.88, "neighbours": 2, "spins": "parallel", "J_meV": 0.12}, {"pair": "Mo–Mo", "distance_Å": 5.95, "neighbours": 2, "spins": "opposed", "J_meV": -0.23}, {"pair": "Mo–Mo", "distance_Å": 5.95, "neighbours": 2, "spins": "opposed", "J_meV": -0.16}, {"pair": "Mo–Mo", "distance_Å": 8.11, "neighbours": 2, "spins": "parallel", "J_meV": 0.04}, {"pair": "Mo–Mo", "distance_Å": 8.16, "neighbours": 2, "spins": "parallel", "J_meV": 0.07}, {"pair": "Mo–Mo", "distance_Å": 8.29, "neighbours": 2, "spins": "parallel", "J_meV": -0.06}]}, "structure": {"cell": {"a": 5.63, "b": 5.645, "c": 5.876, "alpha": 117.83, "beta": 90.37, "gamma": 119.49}, "sites": [["Ca", "1a", 0, 0, 0], ["Y", "1a", 0.2138, 0.4358, 0.6507], ["Y", "1a", 0.7241, 0.4449, 0.1681], ["Mo", "1a", 0.5152, 0.0247, 0.5377], ["O", "1a", 0.137, 0.5384, 0.331], ["O", "1a", 0.323, 0.2008, 0.8075], ["O", "1a", 0.4068, 0.1875, 0.3407], ["O", "1a", 0.5988, 0.9314, 0.8152], ["O", "1a", 0.7756, 0.9236, 0.3403], ["O", "1a", 0.8839, 0.4915, 0.8176]], "relaxed_in": "r²SCAN+U (U = 2.7 eV on Mo)", "starting_structure": "a calculated one from the Alexandria database"}, "ground_state": {"method": "r²SCAN+U", "program": "dft", "energy_above_hull_meV_per_atom": 73, "magnetic_order": "antiferromagnetic"}, "notes_on_the_results": {"notes": ["Some of its fitted couplings may be false, so none of these values can be relied on.", "They are fitted to E = −Σ J e·e over pairs of unit vectors, so a positive J favours parallel spins. There are 9 couplings, out to 8.3 Å, which take in those of longer bonds. The fit misses the energies by 0.00 meV per spin, where those energies span 1.4 meV per spin.", "All of one atom's couplings add up to: Mo +1.70 meV. In such a sum each counts as positive where it favours this order. In the model, parallel spins lie 1.1 meV per spin above this order, with the structure held.", "In the model this order is stable against every small turn, so no spiral, canting or other order lies lower.", "The fit has strong couplings of opposite signs at about 8.2 Å. They may stand in for a longer bond that it lacks, in which case its ordering temperature and magnons may be far off."]}, "run_times": {"this_property": ["r²SCAN+U single point, 28 runs (spin-polarised): from 11 s (20 atoms, 32 k-points) to 37 s (40 atoms, 16 k-points) on 16 vCPUs (AMD EPYC), summing to 10 min.", "UppASD, classical Heisenberg Monte Carlo temperature scan with the model's ground state and spin waves (2 spins and 18 couplings per cell, supercells of some thousands of spins): 20 s on 16 vCPUs (AMD EPYC).", "Together these used 2.8 vCPU-hours."]}}